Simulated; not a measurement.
{"formula": "Sr2Ga3Ge", "space_group": "Pmm2", "property": "optical response and colour of a metal", "method": {"name": "r²SCAN", "program": "dft", "known_error": "In our tests on 21 metals, its reflectance near 633 nm missed the measured one by 4 percentage points in the median, but by 19 to 28 in copper, TiN and AuAl₂, and in an earlier test by 38 in VN."}, "notes": ["The spectrum is that of independent particles, without local fields or spin–orbit coupling. The free electrons' damping isn't calculated, but taken as 0.1 eV. The transitions between bands are smeared by 0.1 eV, and their lifetimes, which would smooth peaks and dips, are left out.", "A reflectance is a flat surface's at normal incidence, and the colour is that of its mirror reflection in daylight. They and ε are means over polarisations. The film is free-standing and has that mean ε, and the sunlight is AM1.5G. The sphere is far smaller than the wavelength, and a value for a range is a mean over photon energy. The dip is the lowest clear local minimum from 390 to 750 nm, and its place is only rough.", "The lowest plasmon is taken as the first energy at which ε₁ rises through zero with an ε₂ under 2, or under 5 if that zero is sharp. The strongest peak of energy loss can lie far higher. Over 8 eV ε₁ often grazes zero, so the plasmon can be many eV wide, and another zero could have counted. Its energy hasn't been tested against measurement."], "values": {"unscreened_plasma_energy_of_free_electrons_eV": 3.09, "least_unscreened_plasma_energy_over_polarisations_eV": 2.92, "polarisation_of_plasmon_and_onset": "along b", "lowest_plasmon_eV": 12.57, "interband_onset_eV": 0.35, "reflectance_percent": {"450 nm": 41, "550 nm": 49, "633 nm": 43, "650 nm": 42}, "permittivity_at_633_nm": {"ε1": 13, "ε2": 19}, "dip_in_reflectance": {"wavelength_nm": 430, "reflectance_percent": 40}, "interband_ε2": {"0.5 eV": 13, "0.75 eV": 11, "1 eV": 9.8, "1.25 eV": 9.3, "1.5 eV": 8.6, "2 eV": 19, "3 eV": 14, "5 eV": 6.8}, "colour_CIELAB": {"L*": 75, "a*": -8, "b*": 6, "C*": 9}, "sunlight_absorbed_by_an_opaque_piece_percent": 57, "daylight_through_a_10_nm_film_percent": 21, "width_of_hyperbolic_range_eV": 0.0, "absorption_of_a_small_sphere_in_water_um2_per_um3": {"400 to 700 nm": 12, "700 to 1350 nm": 6.3}, "mean_interband_ε2_from_800_to_2500_nm": 9.9}, "structure": {"cell": {"a": 4.294, "b": 4.747, "c": 7.415}, "sites": [["Sr", "1a", 0, 0, 0], ["Sr", "1c", 0.5, 0, 0.4953], ["Ga", "1b", 0, 0.5, 0.3364], ["Ga", "1b", 0, 0.5, 0.6683], ["Ga", "1d", 0.5, 0.5, 0.8256], ["Ge", "1d", 0.5, 0.5, 0.1612]], "relaxed_in": "r²SCAN", "starting_structure": "a calculated one from the Alexandria database"}, "ground_state": {"method": "r²SCAN", "program": "dft", "energy_above_hull_meV_per_atom": 5, "magnetic_order": "none"}, "notes_on_the_results": {"notes": ["The free electrons' plasma energy is 3.09 eV (3.0 along a, 3.3 along b and 2.9 along c). The plasmon is given for light polarised along b, where the crystal conducts best. That polarisation's ε₁ first rises through zero at 1.02 eV, but with an ε₂ of 3.2 that is too damped to count as a plasmon. With such a loss a zero counts only if its width is under a fifth of its energy, and this one's width is 0.27 eV, which depends on the assumed damping. The lowest zero that is sharp, or has little loss, is the plasmon at 12.57 eV.", "Up to 8 eV, the mean ε₂ of the transitions between bands has local peaks of 22 at 2.2 eV and 15 at 3.2 eV. For light polarised along b, the ε₂ of the transitions between bands first reaches 1 at 0.35 eV. A clear window, in which it stays under 1 just above the plasmon, is looked for only where the plasmon lies under 5 eV.", "At 633 nm, by axis, ε is 18 + 24i along a, 6.4 + 3.2i along b and 16 + 30i along c. Depending on the polarisation, it reflects 52% along a, 22% along b and 55% along c, a contrast of 33 points.", "Between 0.5 and 5 eV, a small sphere of it in water absorbs with its most prominent peak at 0.92 eV, where its cross-section for each volume is 11 μm² per μm³ and ε is −2.7 + 3.7i for the polarisation that absorbs most. By 5 eV that cross-section has risen further, to 76. The sphere's plasmon needs ε₁ near −3.5 and a small ε₂.", "From 3.11 eV to 5.86 eV, ε₁ is negative for one polarisation and positive for another, and that is the widest of several such stretches. But to count as hyperbolic it has to be larger in size than ε₂ in both, and no such range is 0.05 eV wide. Within that stretch it comes nearest at 3.86 eV, where ε is −5.5 + 10i along a, 5.7 + 9.4i along b and −6.8 + 11i along c.", "The remaining notes are on the crystal's structure and ground state.", "The crystal lies 5 meV per atom above another structure of this formula, one from OQMD in space group Fmmm."]}, "run_times": {"this_property": ["r²SCAN single point with independent-particle optics (6 atoms, 392 k-points, 196-point k-mesh for the optics, 91 bands, k·p interpolation between the k-points): 53 s on 4 vCPUs (AMD EPYC)."]}}